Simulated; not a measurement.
{"step": "Ti(NH)I3* → Ti(HI)NI2*", "face": "TiN(100)", "about": "Part of a network of reactions for the thermal atomic layer deposition of TiN on itself. The slab was cut from the crystal at rev-vdW-DF2's lattice (a = 4.230 Å), and is 6.4 Å thick, with its lowest 50% of atoms held and N and Ti outermost. In rev-vdW-DF2 it had the lowest surface energy of 6 endings with the film's own formula, of 6 low-index faces that aren't polar, each in its smallest cell. In rev-vdW-DF2's tests of this slab with Cl, CO and an adatom, a finer k-mesh than the energies' moved an energy of adsorption by up to 0.03 eV (1.4%), a wider cell (where the site was the same) by 0.010 eV (0.5%), and more held layers by 0.12 eV (6.2%), where the percentages are of those energies' mean size. Its low work function can bring the program's warning of density in the vacuum, but 7.5 Å more vacuum moved the energies of NH₃, NH₂ and Br by under 0.001 eV (0.1% of their binding). Vibrations are taken on a rigid slab, so by the reduced mass the stretch of a bond to one of its N, other than H's, can be a quarter or more too low.", "method": "Plane-wave PAW DFT in our DFT code. rev-vdW-DF2 made the structures and vibrations, from starts that learned potentials proposed, and r²SCAN+rVV10, optB88-vdW and RPBE are single points on those structures. optB88-vdW is close kin to rev-vdW-DF2, so their agreement shows little, and RPBE has no dispersion, so it binds large fragments too weakly. A star marks what is adsorbed. Each fragment is alone in its cell on a clean face, where a film that grows is crowded and rough. Energies are electronic, with no zero-point energy unless they say so. The slab is Ti48N48, with its lowest 48 atoms held, in a cell of 1.07 nm² by 22.5 Å, with a dipole correction. Its k-mesh is 2×2 shifted for structures and 3×3 for energies, which are extrapolated from a Gaussian smearing of 0.2 eV. Each energy had a search for lower electronic states. rev-vdW-DF2's also tested for a magnet, and the other methods have spin only where it found one. Wavenumbers are with the slab held still, so by the reduced mass the stretch of a bond to one of its atoms is too low, by up to about half where that atom is much the lighter. Reactants and products are each at their lowest found, and apart, from runs that aren't among those timed here. Atoms count as bonded within 1.22 times the sum of their covalent radii plus 0.1 Å, and hollows of different stacking aren't told apart.", "search": "The learned potential PET-MAD began 36 scans and 80 guesses with the bonds half made, and refined the lowest. DFT tried 1 of the lowest paths, and a lower one may exist. Moves between sites and conformers are taken to be faster than the step. One calculator jumped between all these structures, which is the likely cause of any warning on its trajectory's energy.", "known_errors": ["Against 15 barriers of small molecules on Ru, Rh, Ir and NiAl, derived from measurements (three are those of functionals that match molecular beams, one of them RPBE), the mean absolute error was 0.41 eV (46% of the mean size) in rev-vdW-DF2, 0.50 (55%) in r²SCAN+rVV10, 0.35 (39%) in optB88-vdW and 0.16 (18%) in RPBE. On average rev-vdW-DF2 put the 7 from the gas 0.56 eV (77%) too low, the 5 splittings on the surface 0.29 eV (31%) too low and the 3 recombinations 0.28 eV (22%) too high. In rev-vdW-DF2, 29 differences between them of over 0.2 eV (0.87 on average) were 58% off, and 86% had the right sign. So rev-vdW-DF2 missed our pass mark (0.2 eV and 25%, with differences under 50% off and 85% right in sign). RPBE met it. Trends between faces are barely tested. No measured case had a halogen, a precursor or a large ligand, or was on Mo or a silicide.", "In all 26 whole reactions that were checked against tabulated enthalpies (of metal halides, carbonyls and RuO₄), all four methods put the way from the gaseous precursor to the film too far uphill, by a mean 1.6 to 1.9 eV a molecule (47% to 57% of the mean size). Their spread doesn't show this error, and how it's shared among the steps is unknown.", "A random 162 steps were searched again on PET-MAD alone, about three times as hard and from another seed. In rev-vdW-DF2 its top was over 0.1 eV lower (about 14% of a typical barrier) in 24, and that much higher in 11. Only 10 of the lower ones were converged saddles that lead to the products, and those were at most 0.5 eV lower.", "As a test of the program alone, VASP made r²SCAN+rVV10 single points on the same structures for 1099 steps of smaller fragments without spin. Its barriers differed from our DFT code's by a mean 0.004 eV (0.6% of their mean size), and by at most 0.03."], "outcome": "The top is a saddle that was converged on DFT's forces, with a negative curvature along its mode. DFT relaxations from its two sides gave the structures before and after it. Those could stop at 0.05 eV/Å, so either may be a shelf and no true minimum.", "top_above_the_reactants_eV": {"rev-vdW-DF2": 2.52, "r²SCAN+rVV10": 2.69, "optB88-vdW": 2.52, "RPBE": 2.48, "range": "0.21 eV, 8% of their mean size (0.17 eV without RPBE)"}, "reaction_energy_eV": {"rev-vdW-DF2": 2.25, "r²SCAN+rVV10": 2.43, "optB88-vdW": 2.24, "RPBE": 2.12, "range": "0.31 eV, 14% of their mean size (0.19 eV without RPBE)", "signs": "agree"}, "rates": {"about": "By transition-state theory, at kT/h over the highest in free energy of the top and the two sides, with no tunnelling, diffusion or count of equivalent paths. Where two fragments meet, a constant is per site, and is to be multiplied by both coverages. The adsorbate's atoms vibrate harmonically on a rigid slab, with imaginary modes and those under 50 cm⁻¹ raised to that, which understates the entropy of what is loosely bound.", "°C": [200, 300, 400], "forward": {"rev-vdW-DF2_zero_point_change_to_the_top_eV": -0.13, "rev-vdW-DF2_prefactor_over_the_top_at_300_°C_per_s": "2.3e+13", "log10_rate_constant_per_s": {"rev-vdW-DF2": [-12.2, -7.7, -4.5], "r²SCAN+rVV10": [-14.0, -9.2, -5.8], "optB88-vdW": [-12.2, -7.7, -4.5], "RPBE": [-11.7, -7.3, -4.2], "range": [2.3, 1.9, 1.6], "range_without_RPBE": [1.8, 1.5, 1.3]}}, "backward": {"rev-vdW-DF2_zero_point_change_to_the_top_eV": -0.03, "rev-vdW-DF2_prefactor_over_the_top_at_300_°C_per_s": "4.8e+12", "log10_rate_constant_per_s": {"rev-vdW-DF2": [10.2, 10.6, 11.0], "r²SCAN+rVV10": [10.2, 10.7, 11.0], "optB88-vdW": [10.0, 10.5, 10.8], "RPBE": [9.2, 9.8, 10.3], "range": [1.0, 0.9, 0.7], "range_without_RPBE": [0.2, 0.2, 0.2]}}}, "in_rev-vdW-DF2": {"apart": {"Ti(NH)I3*": "Ti to 1 N and 4 Ti; I to 1 Ti (×3); N to 1 Ti", "Ti(HI)NI2*": "Ti to 1 N and 4 Ti; I to 1 Ti (×3); N to 1 Ti"}, "along_the_path": {"before": {"eV_against_the_top_on_the_structures_mesh": -2.5, "parting_N5–H6_Å": 1.02, "forming_I4–H6_Å": 3.76, "bonded": "Ti to 1 N and 4 Ti; I to 1 Ti (×3); N to 1 Ti"}, "top": {"eV_against_the_top_on_the_structures_mesh": 0.0, "parting_N5–H6_Å": 2.25, "forming_I4–H6_Å": 1.66, "bonded": "Ti to 1 N and 4 Ti; I to 1 Ti (×3); N to 1 Ti"}, "after": {"eV_against_the_top_on_the_structures_mesh": -0.08, "parting_N5–H6_Å": 3.3, "forming_I4–H6_Å": 1.66, "bonded": "Ti to 1 N and 4 Ti; I to 1 Ti (×3); N to 1 Ti"}}, "at_the_top": {"bonds_to_the_slab_Å": {"Ti1–N(s)": [1.99], "Ti1–Ti(s)": [2.77, 3.01, 3.21, 3.21], "I2–Ti(s)": [2.98], "I3–Ti(s)": [2.95], "I4–Ti(s)": [3.25], "N5–Ti(s)": [1.88]}, "own_bonds_Å": {"Ti1–I2": 2.9, "Ti1–I3": 2.73, "Ti1–I4": 2.98, "Ti1–N5": 1.76, "I4–H6": 1.66}, "bader_charge_e": -0.74, "bader_charges_e": {"Ti1": 1.6, "I2": -0.62, "I3": -0.56, "I4": 0.0, "N5": -1.2, "H6": 0.03}, "work_function_eV": {"clean": 3.17, "with_it": 4.08}, "d_band_centre_of_the_bonded_atoms_when_clean_eV": 0.79, "largest_move_of_a_slab_atom_Å": 0.37, "wavenumbers_cm-1": "444i 29 40 45 52 61 72 78 89 95 206 219 278 306 320 561 764 1926", "structure_Å": "Ti1 0.00 0.00 2.10; I2 -2.64 -0.91 2.90; I3 -0.61 2.56 2.84; I4 0.79 -2.69 3.08; N5 1.75 0.18 2.06; H6 2.21 -1.87 2.88; Ti(s) 2.01 0.27 0.20; Ti(s) -2.31 -0.60 -0.05; Ti(s) 0.28 -2.32 -0.10; Ti(s) -0.59 2.02 -0.06; N(s) -0.16 -0.14 0.12"}}, "doubts": ["Some of these results are doubtful; see the notes after them."], "notes_on_the_results": {"doubts": ["Ti(HI)NI2* is 0.16 eV higher in rev-vdW-DF2 in the lowest pose found with no bond past the usual limit."]}, "run_times": ["a search for a fragment's poses with the learned potential PET-MAD (102 atoms): 435 s on 16 vCPUs (AMD EPYC).", "a search for a step's saddles with the learned potential PET-MAD (102 atoms): 4,379 s on 16 vCPUs (Intel Xeon).", "rev-vdW-DF2 search for a saddle and its ends in our DFT code, with the learned potential PET-MAD choosing the steps (102 atoms): 1,074 s on 16 vCPUs (AMD EPYC).", "rev-vdW-DF2 relaxation of a slab in our DFT code (96 atoms): 72 s on 16 vCPUs (Intel Xeon).", "rev-vdW-DF2 single point on a slab in our DFT code, with a search for lower electronic states, 3 runs (96 to 102 atoms): 50 to 348 s each on 16 vCPUs (AMD EPYC, Intel Xeon).", "r²SCAN+rVV10 single point on a slab in our DFT code, with a search for lower electronic states, 2 runs (96 to 102 atoms): 131 to 166 s each on 16 vCPUs (AMD EPYC).", "optB88-vdW single point on a slab in our DFT code, with a search for lower electronic states, 2 runs (96 to 102 atoms): 67 to 105 s each on 16 vCPUs (Intel Xeon).", "RPBE single point on a slab in our DFT code, with a search for lower electronic states, 2 runs (96 to 102 atoms): 44 to 47 s each on 16 vCPUs (AMD EPYC, Intel Xeon).", "rev-vdW-DF2 force constants of an adsorbate by finite differences in our DFT code (102 atoms): 501 s on 16 vCPUs (AMD EPYC)."]}